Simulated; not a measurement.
{"molecule": "Co(acac)(CO)", "what": "How (acetylacetonato)(carbonyl)cobalt ionises, takes up an electron and breaks into ions, in the gas", "formula": "C6H7CoO3", "ligands": {"acac": "acetylacetonato", "CO": "carbonyl"}, "about": "Each species is calculated as one molecule in vacuum, in its lowest form found. Molecules are chosen to fill series, and some have never been made.", "series": ["The ions of M(acac)(CO), in the gas", "The ions of Co(CO)X, in the gas", "The ions of Co(acac)L (L neutral), in the gas", "Ions by the loss of acac from M(acac)(CO), in the gas", "Ions by the loss of X from Co(CO)X, in the gas", "Ions by the loss of acac from Co(acac)L (L neutral), in the gas", "Ions by the loss of CO from M(acac)(CO), in the gas", "Ions by the loss of CO from Co(CO)X, in the gas", "Ions by the loss of L from Co(acac)L (L neutral), in the gas"], "method": {"program": "PySCF 2.15.1, with density fitting. Our own code converges most of its orbitals, by direct minimisation, moves the atoms, and does some of its sums in a faster order.", "structures": "Relaxed in ωB97X-D3(BJ) and def2-TZVP (def2-SVP on C and H past 12 atoms), with core potentials beyond Kr, and with diffuse s and p functions for an anion. Differences of its forces gave the harmonic vibrations. Hirshfeld's charges and spins rest on spherical, spin-restricted Hartree–Fock atoms in their ground configurations, with fractional fillings.", "search": "A neutral's shapes, conformers and spins were searched with the learned potential OrbMol-v2, and then with DFT. Each ion was relaxed in its likely spins, first in def2-SVP, from the neutral's structure, from forms that the potential proposed and, with up to 8 atoms, from stretched and bent ones. It's the lowest form that any start reached, even if its bonds changed. Other isomers weren't searched for, and may lie lower.", "energies": "Differences of single points on those structures, with all electrons and scalar relativity (X2C), in x2c-TZVPPall with diffuse s, p and d functions (on H, x2c-TZVPall with a diffuse s). Each electronic state is the lowest found in ωB97X-D3(BJ), and the other methods start from it. Open shells are unrestricted, and so is a singlet where that was found to lower it. The main method is ωB97M-V, whose VV10 term is added after convergence, and B2GP-PLYP is a double hybrid. Each species has the spin that is lowest in ωB97M-V, unless all three other functionals put another lower. PBE0, and r²SCAN more so, tend to spread a hole or an extra electron too widely, which makes such ions too stable. An anion counts only if it holds its electron, in ωB97M-V and at its own structure, since the energy of one that doesn't depends on the basis.", "shared_terms": "Every method's value includes the same spin–orbit shift, from two-component X2C with Boettger's screening, in a split-valence basis, with 30% exact and 70% non-collinear Slater exchange, whose spin part is scaled where a transition metal's spin would otherwise change. In tests that scaling itself lowered a state by up to 0.14 eV (2% of an ionisation energy), and which states had it isn't recorded. The shift can also miss much of a degenerate level's lowering, which matters most in small radicals of heavy metals. Adiabatic values and thresholds are for 0 K, with the same unscaled zero-point energies. Vertical ones have none. An affinity is positive where the anion lies below the neutral.", "neutrals_whose_search_was_refined_in_PBE0-D3(BJ)_in_dft": ["Co(acac)(CO)", "acac", "Co(acac)", "CO"]}, "checks_against_measurements": ["On 24 measured vertical ionisation energies of transition metals' compounds (d⁰ and d¹⁰ halides and oxides, metallocenes and two carbonyls), ωB97M-V is off by a mean of 0.22 eV (2.3%), which passes the limit of 5% that was set beforehand, as do its trends. It had no case like this one, so this counts as unchecked.", "On 23 measured adiabatic ionisation energies of transition metals' compounds (small oxides, carbonyls, Cp compounds and three monofluorides), ωB97M-V is off by a mean of 0.22 eV (2.9%), which passes the limit of 5% that was set beforehand, as do its trends. It had no case like this one, so this counts as unchecked.", "On 36 measured adiabatic electron affinities of transition metals' compounds (mostly oxides and carbonyls, with only two halides), ωB97M-V is off by a mean of 0.20 eV (9.8%), which passes the limit of 12% that was set beforehand, as do its trends. It had no case like this one, so this counts as unchecked.", "On 14 measured vertical detachment energies (two thirds of them of metal halides' closed-shell anions), ωB97M-V is off by a mean of 0.13 eV (2.7%), but that is too few to judge. It gave no value for 1 more. Its mean signed error is -2.0%, and its largest is 0.22 eV. Its differences between related molecules are 17% off, and 5 of the 5 that are clearly not zero have the right sign. The other methods' mean errors are PBE0-D3(BJ) 11.1% on 14, r²SCAN-D4 15.0% on 14, B2GP-PLYP-D3(BJ) 5.4% on 14, CCSD(T) 1.2% on 14.", "On 16 measured thresholds of dissociative ionisation (of halomethanes, three hydrides and three carbonyls), ωB97M-V is off by a mean of 0.25 eV (2.1%), which passes the limit of 3% that was set beforehand, as do its trends. It had no case like this one, so this counts as unchecked.", "Vertical affinities and the other thresholds have no check of their own."], "check_of_the_search": "120 of these molecules, of up to 25 atoms, were drawn at random and calculated again from other starts, with twice the search. Of 63 main-group ones, 59 kept their ionisation energies and adiabatic affinity within 0.05 eV (about 0.5% of an ionisation energy), and in 1 a value changed by over 0.2 eV or only one search found the ion. Of 57 with a transition metal, 54 kept their ionisation energies and adiabatic affinity within 0.05 eV (about 0.5% of an ionisation energy), and in none a value changed by over 0.2 eV or only one search found the ion.", "check_in_a_second_code": "Psi4 1.11 repeated ωB97M-V's single points for 56 small molecules drawn at random, from its own first guess and with no search for the electronic state. Of 99 adiabatic ionisation energies and affinities, 88 agree within 0.02 eV (about 0.2% of an ionisation energy, or 1% of an affinity), and 9 differ by over 0.1 eV. In 8 of those Psi4's total energies are the higher, as they would be if it stopped in a higher state. The median difference is 0.3 meV. ", "doubts": ["Some of these results are doubtful; see the notes after them."], "ionisation": {"vertical_ionisation_energy": {"eV": {"ωB97M-V": 7.61, "PBE0-D3(BJ)": 7.61, "r²SCAN-D4": 7.76, "B2GP-PLYP-D3(BJ)": 8.16}, "agreement": "They agree on its sign, and span 0.55 eV (7% of ωB97M-V's).", "of_which_eV": {"spin–orbit": 0.0}}, "adiabatic_ionisation_energy": {"eV": {"ωB97M-V": 6.95, "PBE0-D3(BJ)": 7.03, "r²SCAN-D4": 7.34, "B2GP-PLYP-D3(BJ)": 7.51}, "agreement": "They agree on its sign, and span 0.56 eV (8% of ωB97M-V's).", "of_which_eV": {"zero-point": -0.01, "spin–orbit": 0.0}}, "the_ion's_relaxation_from_the_neutral's_structure_in_ωB97M-V_eV": -0.66, "the_orbital_that_is_emptied_in_ωB97M-V": {"percent_on": {"Co 3d": 94}, "rms_radius_Å": 1.0, "without_that_electron_it_is_a": "quartet"}}, "attachment": {"vertical_electron_affinity": {"eV": {"ωB97M-V": 0.27, "PBE0-D3(BJ)": 0.38, "r²SCAN-D4": 0.8, "B2GP-PLYP-D3(BJ)": -0.83}, "agreement": "They disagree on its sign, and span 1.63 eV (604% of ωB97M-V's).", "of_which_eV": {"spin–orbit": 0.0}}, "adiabatic_electron_affinity": {"eV": {"ωB97M-V": 0.58, "PBE0-D3(BJ)": 0.62, "r²SCAN-D4": 0.94, "B2GP-PLYP-D3(BJ)": -0.18}, "agreement": "They disagree on its sign, and span 1.12 eV (193% of ωB97M-V's).", "of_which_eV": {"zero-point": 0.05, "spin–orbit": 0.0}}, "anion's_vertical_detachment_energy": {"eV": {"ωB97M-V": 1.06, "PBE0-D3(BJ)": 1.07, "r²SCAN-D4": 1.37, "B2GP-PLYP-D3(BJ)": 0.76}, "agreement": "They agree on its sign, and span 0.61 eV (58% of ωB97M-V's).", "of_which_eV": {"spin–orbit": 0.0}}, "the_ion's_relaxation_from_the_neutral's_structure_in_ωB97M-V_eV": -0.26, "the_extra_electron's_orbital_in_the_relaxed_anion_in_ωB97M-V": {"percent_on": {"Co 3d": 67, "Co 4s": 24}, "rms_radius_Å": 1.4, "without_that_electron_it_is_a": "triplet"}}, "breaking": {"a_threshold_is": "The least energy that an electron has to bring, for two parts at rest in their lowest forms. An ion can appear later than that, since no barrier or rate of breaking is calculated, and attachment happens only at the molecule's resonances, which aren't calculated either. A negative threshold means that the step gives out energy. To break a bond into neutrals or an ion pair, an electron usually has to excite the molecule first, which can take several eV more than the energy given. Only the breaks that are listed were calculated, and another, such as one within a ligand or the loss of H2 or HX, may need less.", "breaks": [{"parts": [{"species": "Co(CO)", "name": "carbonylcobalt", "spins": {"Co(CO)": "doublet", "Co(CO)⁺": "triplet", "Co(CO)⁻": "triplet"}, "in_ωB97M-V_eV": {"adiabatic ionisation energy": 6.61, "adiabatic electron affinity": 0.61}}, {"species": "acac", "name": "the neutral radical of the acetylacetonato ligand", "spins": {"acac": "doublet", "acac⁺": "singlet", "acac⁻": "singlet"}, "in_ωB97M-V_eV": {"adiabatic ionisation energy, to acac⁺ (rearranged)": 8.28, "adiabatic electron affinity": 2.71}, "notes": ["acac⁺ has 1 new O–C contact at a bonding distance (1.54 Å).", "In the search's def2-SVP, the lowest form with the neutral's bonds is a triplet 1.3 eV higher, which may not be a minimum."]}], "thresholds": [{"bond dissociation energy at 0 K": "Co(acac)(CO) → Co(CO) + acac", "eV": {"ωB97M-V": 4.51, "PBE0-D3(BJ)": 4.53, "r²SCAN-D4": 4.6, "B2GP-PLYP-D3(BJ)": 4.94}, "agreement": "They agree on its sign, and span 0.43 eV (10% of ωB97M-V's).", "of_which_eV": {"zero-point": -0.12, "spin–orbit": 0.0}}, {"dissociative ionisation": "e⁻ + Co(acac)(CO) → Co(CO)⁺ + acac + 2 e⁻", "eV": {"ωB97M-V": 11.12, "PBE0-D3(BJ)": 11.32, "r²SCAN-D4": 11.88, "B2GP-PLYP-D3(BJ)": 11.59}, "agreement": "They agree on its sign, and span 0.76 eV (7% of ωB97M-V's).", "of_which_eV": {"zero-point": -0.12, "spin–orbit": 0.0}, "dissociation_energy_of_Co(acac)(CO)⁺_into_these_in_ωB97M-V_eV": 4.17}, {"dissociative ionisation": "e⁻ + Co(acac)(CO) → Co(CO) + acac⁺ (rearranged) + 2 e⁻", "eV": {"ωB97M-V": 12.79, "PBE0-D3(BJ)": 12.9, "r²SCAN-D4": 13.02, "B2GP-PLYP-D3(BJ)": 13.25}, "agreement": "They agree on its sign, and span 0.46 eV (4% of ωB97M-V's).", "of_which_eV": {"zero-point": -0.09, "spin–orbit": 0.0}, "dissociation_energy_of_Co(acac)(CO)⁺_into_these_in_ωB97M-V_eV": 5.84}, {"dissociative attachment": "e⁻ + Co(acac)(CO) → Co(CO)⁻ + acac", "eV": {"ωB97M-V": 3.9, "PBE0-D3(BJ)": 3.73, "r²SCAN-D4": 3.6, "B2GP-PLYP-D3(BJ)": 4.13}, "agreement": "They agree on its sign, and span 0.53 eV (14% of ωB97M-V's).", "of_which_eV": {"zero-point": -0.13, "spin–orbit": -0.01}, "dissociation_energy_of_Co(acac)(CO)⁻_into_these_in_ωB97M-V_eV": 4.48}, {"dissociative attachment": "e⁻ + Co(acac)(CO) → Co(CO) + acac⁻", "eV": {"ωB97M-V": 1.8, "PBE0-D3(BJ)": 1.85, "r²SCAN-D4": 1.89, "B2GP-PLYP-D3(BJ)": 2.13}, "agreement": "They agree on its sign, and span 0.33 eV (18% of ωB97M-V's).", "of_which_eV": {"zero-point": -0.11, "spin–orbit": 0.0}, "dissociation_energy_of_Co(acac)(CO)⁻_into_these_in_ωB97M-V_eV": 2.38}, {"ion pair": "e⁻ + Co(acac)(CO) → Co(CO)⁺ + acac⁻ + e⁻", "eV": {"ωB97M-V": 8.41, "PBE0-D3(BJ)": 8.64, "r²SCAN-D4": 9.17, "B2GP-PLYP-D3(BJ)": 8.78}, "agreement": "They agree on its sign, and span 0.76 eV (9% of ωB97M-V's).", "of_which_eV": {"zero-point": -0.11, "spin–orbit": 0.0}}]}, {"parts": [{"species": "Co(acac)", "name": "(acetylacetonato)cobalt", "spins": {"Co(acac)": "triplet", "Co(acac)⁺": "quartet", "Co(acac)⁻": "quartet"}, "in_ωB97M-V_eV": {"adiabatic ionisation energy": 6.58, "adiabatic electron affinity": 0.34}}, {"species": "CO", "name": "carbon monoxide", "spins": {"CO": "singlet", "CO⁺": "doublet"}, "in_ωB97M-V_eV": {"adiabatic ionisation energy": 14.21}, "notes": ["No form of CO⁻ was found that holds its electron and lies less than 1 eV above CO, in ωB97X-D3(BJ) and without zero-point energy."]}], "thresholds": [{"bond dissociation energy at 0 K": "Co(acac)(CO) → Co(acac) + CO", "eV": {"ωB97M-V": 1.61, "PBE0-D3(BJ)": 1.95, "r²SCAN-D4": 2.34, "B2GP-PLYP-D3(BJ)": 2.67}, "agreement": "They agree on its sign, and span 1.06 eV (66% of ωB97M-V's).", "of_which_eV": {"zero-point": -0.09, "spin–orbit": 0.0}}, {"dissociative ionisation": "e⁻ + Co(acac)(CO) → Co(acac)⁺ + CO + 2 e⁻", "eV": {"ωB97M-V": 8.2, "PBE0-D3(BJ)": 8.4, "r²SCAN-D4": 8.95, "B2GP-PLYP-D3(BJ)": 8.82}, "agreement": "They agree on its sign, and span 0.75 eV (9% of ωB97M-V's).", "of_which_eV": {"zero-point": -0.08, "spin–orbit": -0.01}, "dissociation_energy_of_Co(acac)(CO)⁺_into_these_in_ωB97M-V_eV": 1.25}, {"dissociative ionisation": "e⁻ + Co(acac)(CO) → Co(acac) + CO⁺ + 2 e⁻", "eV": {"ωB97M-V": 15.83, "PBE0-D3(BJ)": 15.93, "r²SCAN-D4": 16.17, "B2GP-PLYP-D3(BJ)": 16.69}, "agreement": "They agree on its sign, and span 0.86 eV (5% of ωB97M-V's).", "of_which_eV": {"zero-point": -0.08, "spin–orbit": 0.0}, "dissociation_energy_of_Co(acac)(CO)⁺_into_these_in_ωB97M-V_eV": 8.88}, {"dissociative attachment": "e⁻ + Co(acac)(CO) → Co(acac)⁻ + CO", "eV": {"ωB97M-V": 1.27, "PBE0-D3(BJ)": 1.49, "r²SCAN-D4": 1.74, "B2GP-PLYP-D3(BJ)": 2.06}, "agreement": "They agree on its sign, and span 0.79 eV (62% of ωB97M-V's).", "of_which_eV": {"zero-point": -0.13, "spin–orbit": 0.0}, "dissociation_energy_of_Co(acac)(CO)⁻_into_these_in_ωB97M-V_eV": 1.85}, {"ion pair": "e⁻ + Co(acac)(CO) → Co(acac)⁻ + CO⁺ + e⁻", "eV": {"ωB97M-V": 15.48, "PBE0-D3(BJ)": 15.47, "r²SCAN-D4": 15.58, "B2GP-PLYP-D3(BJ)": 16.09}, "agreement": "They agree on its sign, and span 0.62 eV (4% of ωB97M-V's).", "of_which_eV": {"zero-point": -0.12, "spin–orbit": 0.0}}]}], "notes": ["In ωB97M-V the lowest dissociative ionisation here is e⁻ + Co(acac)(CO) → Co(acac)⁺ + CO + 2 e⁻, at 8.20 eV. It's the lowest in the other methods too.", "In ωB97M-V the lowest dissociative attachment here is e⁻ + Co(acac)(CO) → Co(acac)⁻ + CO, at 1.27 eV. It's the lowest in the other methods too."]}, "structures": [{"species": "Co(acac)(CO)", "spin": "triplet", "⟨S²⟩_in_ωB97M-V": 2.04, "spins_relaxed": ["singlet", "triplet"], "electronic_energies_of_other_low_spins_over_this_one_eV": {"singlet": {"ωB97M-V": 0.49, "PBE0-D3(BJ)": 0.55, "r²SCAN-D4": 0.56, "B2GP-PLYP-D3(BJ)": 0.56, "note": "This is a mixture of spins (⟨S²⟩ is 0.86 in ωB97M-V), so the pure singlet's gap may differ much. It's probably about twice as large."}}, "in_ωB97X-D3(BJ)": {"parts": [{"part": "Co", "count": 1, "Hirshfeld_charge_e": 0.26, "Hirshfeld_spin": 2.0}, {"part": "acac", "count": 1, "distances_Å": {"Co–O": [1.909, 2.01]}, "Hirshfeld_charge_e": -0.26, "Hirshfeld_spin": 0.08}, {"part": "CO", "count": 1, "distances_Å": {"Co–C": 1.811}, "Hirshfeld_charge_e": -0.01, "Hirshfeld_spin": -0.07}], "angles_degrees": {"C–Co–O": [103, 163], "O–Co–O": [95]}, "zero_point_energy_eV": 3.304, "atoms_Å": "Co 0.000 0.000 0.000; C 3.387 -2.242 -1.099; C 2.064 -1.527 -1.240; O 1.627 -0.984 -0.167; C 1.421 -1.501 -2.484; C 0.183 -0.868 -2.759; C -0.372 -0.939 -4.166; O -0.526 -0.232 -1.926; H 3.292 -3.024 -0.330; H 3.725 -2.695 -2.040; H 4.145 -1.527 -0.743; H 1.915 -2.011 -3.312; H 0.272 -1.505 -4.851; H -0.502 0.086 -4.548; H -1.370 -1.402 -4.132; C -1.369 0.980 0.666; O -2.247 1.598 1.054"}}, {"species": "Co(acac)(CO)⁺", "spin": "quartet", "⟨S²⟩_in_ωB97M-V": 3.76, "spins_relaxed": ["doublet", "quartet", "sextet"], "electronic_energies_of_other_low_spins_over_this_one_eV": {"doublet": {"ωB97M-V": 0.34, "PBE0-D3(BJ)": 0.39, "r²SCAN-D4": 0.11, "B2GP-PLYP-D3(BJ)": 0.49}}, "starts_relaxed": {"by the learned potential": 44, "by DFT": 5}, "in_ωB97X-D3(BJ)": {"parts": [{"part": "Co", "count": 1, "Hirshfeld_charge_e": 0.6, "Hirshfeld_spin": 2.65}, {"part": "acac", "count": 1, "distances_Å": {"Co–O": [1.845, 1.845]}, "Hirshfeld_charge_e": 0.11, "Hirshfeld_spin": 0.3}, {"part": "CO", "count": 1, "distances_Å": {"Co–C": 2.065}, "Hirshfeld_charge_e": 0.29, "Hirshfeld_spin": 0.04}], "angles_degrees": {"C–Co–O": [126], "O–Co–O": [100]}, "zero_point_energy_eV": 3.299, "atoms_Å": "Co 0.000 0.000 0.000; C 3.698 -1.676 -0.724; C 2.327 -1.132 -0.985; O 1.665 -0.792 0.076; C 1.826 -1.030 -2.292; C 0.541 -0.591 -2.650; C 0.097 -0.590 -4.080; O -0.349 -0.180 -1.803; H 3.611 -2.565 -0.080; H 4.223 -1.941 -1.649; H 4.282 -0.927 -0.166; H 2.479 -1.358 -3.099; H 0.887 -0.929 -4.761; H -0.223 0.426 -4.358; H -0.782 -1.246 -4.180; C -0.661 1.530 1.220; O -0.990 2.384 1.860"}}, {"species": "Co(acac)(CO)⁻", "spin": "doublet", "⟨S²⟩_in_ωB97M-V": 1.01, "spins_relaxed": ["doublet", "quartet"], "starts_relaxed": {"by the learned potential": 40, "by DFT": 5}, "in_ωB97X-D3(BJ)": {"parts": [{"part": "Co", "count": 1, "Hirshfeld_charge_e": -0.06, "Hirshfeld_spin": 1.39}, {"part": "acac", "count": 1, "distances_Å": {"Co–O": [2.04, 2.166]}, "Hirshfeld_charge_e": -0.51, "Hirshfeld_spin": 0.02}, {"part": "CO", "count": 1, "distances_Å": {"Co–C": 1.685}, "Hirshfeld_charge_e": -0.43, "Hirshfeld_spin": -0.41}], "angles_degrees": {"C–Co–O": [125, 149], "O–Co–O": [86]}, "zero_point_energy_eV": 3.252, "atoms_Å": "Co 0.000 0.000 0.000; C 3.558 -2.324 -0.997; C 2.227 -1.617 -1.227; O 1.726 -1.066 -0.211; C 1.676 -1.637 -2.526; C 0.446 -1.020 -2.879; C -0.018 -1.133 -4.329; O -0.308 -0.383 -2.109; H 3.423 -3.095 -0.222; H 3.959 -2.790 -1.909; H 4.286 -1.594 -0.609; H 2.230 -2.159 -3.309; H 0.686 -1.694 -4.963; H -0.151 -0.120 -4.740; H -1.001 -1.628 -4.350; C -1.047 0.877 0.986; O -1.790 1.498 1.669"}}], "notes_on_the_results": {"doubts": ["ωB97M-V lies 0.34 eV outside the other functionals' range for Co(acac)(CO) → Co(acac) + CO, so the main value is unsure. In smaller compounds of transition metals where it did so, CCSD(T) usually lay towards the others.", "The double hybrid lies 1.09 eV outside the other functionals' range for the vertical electron affinity (and over 0.6 eV for the adiabatic electron affinity). Either side may be wrong, as where one determinant describes a species badly.", "In ωB97M-V, Co(acac)(CO)⁻ is a mixture of spins (⟨S²⟩ is 1.01, against 0.75 for a pure doublet), and no energy is corrected for that.", "In ωB97M-V, Co(CO) is a mixture of spins (⟨S²⟩ is 0.99, against 0.75 for a pure doublet), and no energy is corrected for that.", "In ωB97M-V, Co(CO)⁻ is a mixture of spins (⟨S²⟩ is 2.25, against 2.00 for a pure triplet), and no energy is corrected for that.", "In the reference determinant of B2GP-PLYP-D3(BJ), Co(acac) is a mixture of spins (⟨S²⟩ is 2.86, against 2.00 for a pure triplet), which makes B2GP-PLYP-D3(BJ) less sure.", "In B2GP-PLYP-D3(BJ), Co(acac) slid away from the electronic state that it started in.", "In ωB97M-V, Co(acac)(CO)⁻ at the neutral's structure is a mixture of spins (⟨S²⟩ is 1.15, against 0.75 for a pure doublet), and no energy is corrected for that.", "In the reference determinant of B2GP-PLYP-D3(BJ), Co(acac)(CO) at the anion's structure is a mixture of spins (⟨S²⟩ is 2.38, against 2.00 for a pure triplet), which makes B2GP-PLYP-D3(BJ) less sure."]}, "run_times": ["ωB97X-D3(BJ) relaxations of a neutral species, with its vibrations, and its single points in four functionals and with spin–orbit coupling, and its ions at that structure, its Hartree–Fock orbitals and its dipole in small fields, in PySCF, 3 runs (14 to 17 atoms): 653 to 3,289 s each on 8 vCPUs (AMD EPYC).", "search over the ions' shapes, conformers and spins, with the learned potential OrbMol-v2, 4 runs (3 to 17 atoms): 14 to 151 s each on 4 vCPUs (AMD EPYC).", "ωB97X-D3(BJ) relaxations of a cation, with its vibrations, and its single points in four functionals and with spin–orbit coupling, in PySCF, 3 runs (14 to 17 atoms): 431 to 3,460 s each on 8 vCPUs (AMD EPYC).", "ωB97X-D3(BJ) relaxations of an anion, with its vibrations, and its single points in four functionals and with spin–orbit coupling, in PySCF, 3 runs (14 to 17 atoms): 517 to 4,504 s each on 8 vCPUs (AMD EPYC, Intel Xeon).", "search over shapes, conformers and spins, with the learned potential OrbMol-v2 (3 atoms): 10 s on 4 vCPUs (AMD EPYC).", "ωB97X-D3(BJ) relaxations of a neutral species, with its vibrations, and its single points in four functionals and with spin–orbit coupling, and its ions at that structure, its Hartree–Fock orbitals and its dipole in small fields, in PySCF, 2 runs (2 to 3 atoms): 21 to 348 s each on 4 vCPUs (AMD EPYC).", "ωB97X-D3(BJ) relaxations of a cation, with its vibrations, and its single points in four functionals and with spin–orbit coupling, in PySCF, 2 runs (2 to 3 atoms): 26 to 170 s each on 4 vCPUs (AMD EPYC).", "ωB97X-D3(BJ) relaxations of an anion, with its vibrations, and its single points in four functionals and with spin–orbit coupling, in PySCF (3 atoms): 379 s on 4 vCPUs (AMD EPYC).", "ωB97X-D3(BJ) relaxations of an anion, in PySCF (2 atoms): 14 s on 4 vCPUs (AMD EPYC)."]}